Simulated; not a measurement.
{"formula": "Mg14AlSn", "space_group": "Amm2", "property": "optical response and colour of a metal", "method": {"name": "r²SCAN", "program": "dft", "known_error": "In our tests on 21 metals, its reflectance near 633 nm missed the measured one by 4 percentage points in the median, but by 19 to 28 in copper, TiN and AuAl₂, and in an earlier test by 38 in VN."}, "notes": ["The spectrum is that of independent particles, without local fields or spin–orbit coupling. The free electrons' damping isn't calculated, but taken as 0.1 eV. The transitions between bands are smeared by 0.1 eV, and their lifetimes, which would smooth peaks and dips, are left out.", "A reflectance is a flat surface's at normal incidence, and the colour is that of its mirror reflection in daylight. They and ε are means over polarisations. The film is free-standing and has that mean ε, and the sunlight is AM1.5G. The sphere is far smaller than the wavelength, and a value for a range is a mean over photon energy.", "The lowest plasmon is taken as the first energy at which ε₁ rises through zero with an ε₂ under 2, or under 5 if that zero is sharp. The strongest peak of energy loss can lie far higher. Over 8 eV ε₁ often grazes zero, so the plasmon can be many eV wide, and another zero could have counted. Its energy hasn't been tested against measurement."], "caution": "The crystal's structure or ground state is in some doubt; see the notes after the results.", "values": {"unscreened_plasma_energy_of_free_electrons_eV": 5.7, "least_unscreened_plasma_energy_over_polarisations_eV": 5.64, "polarisation_of_plasmon_and_onset": "none, as they are those of the mean ε", "lowest_plasmon_eV": 11.54, "interband_onset_eV": null, "reflectance_percent": {"450 nm": 89, "550 nm": 88, "633 nm": 88, "650 nm": 88}, "permittivity_at_633_nm": {"ε1": -32, "ε2": 14}, "interband_ε2": {"0.5 eV": 203, "0.75 eV": 132, "1 eV": 75, "1.25 eV": 42, "1.5 eV": 25, "2 eV": 12, "3 eV": 3.5, "5 eV": 0.7}, "plasmonic_quality_−ε1/ε2_at_633_nm": 2.4, "colour_CIELAB": {"L*": 95, "a*": 0, "b*": 0, "C*": 0}, "sunlight_absorbed_by_an_opaque_piece_percent": 12, "daylight_through_a_10_nm_film_percent": 20, "width_of_hyperbolic_range_eV": 0.0, "absorption_of_a_small_sphere_in_water_um2_per_um3": {"400 to 700 nm": 5.2, "700 to 1350 nm": 1.2}, "mean_interband_ε2_from_800_to_2500_nm": 86}, "structure": {"cell": {"a": 10.233, "b": 6.362, "c": 10.89}, "sites": [["Mg", "2a", 0, 0, 0], ["Mg", "2a", 0, 0, 0.4995], ["Mg", "4c", 0.249, 0, 0.6692], ["Mg", "4c", 0.2531, 0, 0.1675], ["Mg", "4d", 0, 0.2492, 0.2513], ["Mg", "4e", 0.5, 0.2497, 0.7501], ["Mg", "8f", 0.2558, 0.2462, 0.919], ["Al", "2b", 0.5, 0, 0.0038], ["Sn", "2b", 0.5, 0, 0.5024]], "relaxed_in": "r²SCAN", "starting_structure": "a calculated one from the Alexandria database"}, "ground_state": {"method": "r²SCAN", "program": "dft", "energy_above_hull_meV_per_atom": 49, "magnetic_order": "none"}, "notes_on_the_results": {"notes": ["The free electrons' plasma energy is 5.70 eV (5.8 along a, 5.7 along b and 5.6 along c). With the transitions between bands, the lowest plasmon lies at 11.54 eV, where the mean ε₁ rises through zero and ε₂, with the free electrons' part, is 0.07.", "The mean ε₂ of the transitions between bands is already over 1 at 0.3 eV, the lowest energy that is looked at, so no onset is given. But it falls under 1 higher up. Counting only energies below 5 eV, it stays there longest from 4.49 eV, and that stretch lasts up to 19 eV, as far as is looked. A clear window, in which it stays under 1 just above the plasmon, is looked for only where the plasmon lies under 5 eV.", "The absorption of a small sphere of it in water has no strong, clear peak between 0.5 and 5 eV, but rises to 231 μm² per μm³ by 5 eV. The sphere's plasmon needs ε₁ near −3.5 and a small ε₂.", "The remaining notes are on the crystal's structure and ground state.", "Another structure of this formula, one from the Materials Project in space group P-6m2, lies 11 meV per atom below the crystal."]}, "run_times": {"this_property": ["r²SCAN single point with independent-particle optics (16 atoms, 180 k-points, 184 bands, k·p interpolation between the k-points): 63 s on 16 vCPUs (AMD EPYC)."]}}